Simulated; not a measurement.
{"formula": "Sr4TiMo3O12", "space_group": "P2/m", "property": "Bader charges", "method": {"name": "r²SCAN+U (U = 1.4 eV on Ti and 2.7 eV on Mo), with Bader's analysis of the density", "program": "our DFT code", "known_error": "In our tests on over 100 crystals, our DFT code's and VASP's mean charges of an element differed by 0.01 e in the median, and by about 0.3 e at most, in perchlorates, where our DFT code's match a calculation with all the electrons."}, "notes": ["A Bader charge is not an oxidation state: in a salt it's usually smaller, and in an alloy it also counts how the atoms share the space.", "Our own script averages the atoms' charges, and gives any maximum of the density on a bond between two like atoms of a non-metal or metalloid to those atoms.", "The remaining notes are on the crystal's structure and ground state.", "The gap in r²SCAN+U may be too narrow, but a U on Mo or W can also open a gap in a crystal that is really a metal.", "r²SCAN+U can choose the wrong magnetic order, or give one to a crystal that really has none.", "With a U, an order of the d orbitals can distort a crystal far more than it really does."], "structure": {"cell": {"a": 5.598, "b": 8.019, "c": 5.617, "beta": 90.25}, "sites": [["Sr", "2i", 0, 0.2422, 0], ["Sr", "2l", 0.5, 0.2427, 0.5], ["Ti", "1c", 0, 0, 0.5], ["Mo", "1d", 0.5, 0, 0], ["Mo", "1e", 0.5, 0.5, 0], ["Mo", "1f", 0, 0.5, 0.5], ["O", "2j", 0.5, 0.2492, 0], ["O", "2k", 0, 0.2423, 0.5], ["O", "2m", 0.2191, 0, 0.2196], ["O", "2m", 0.2738, 0, 0.7116], ["O", "2n", 0.2112, 0.5, 0.7894], ["O", "2n", 0.2857, 0.5, 0.2948]], "relaxed_in": "r²SCAN+U (U = 1.4 eV on Ti and 2.7 eV on Mo)", "starting_structure": "a guess, made by putting other elements into another crystal's structure, and relaxing or resizing it with learned potentials"}, "values": {"mean_charges_e": {"Sr": 1.63, "Ti": 2.36, "Mo": 2.34, "O": -1.33}, "mean_basin_volumes_Å3": {"Sr": 15.9, "Ti": 6.7, "Mo": 10.1, "O": 12.6}}, "ground_state": {"method": "r²SCAN+U", "program": "our DFT code", "energy_above_hull_meV_per_atom": 1, "magnetic_order": "antiferromagnetic"}, "notes_on_the_results": {"notes": ["The remaining notes are on the crystal's structure and ground state.", "The crystal's structure is within 0.1 Å of space group P4/m.", "The crystal's relaxation began in space group P4/mmm with 20 atoms in the primitive cell, and didn't keep that symmetry."]}, "run_times": {"this_property": ["Our DFT code, r²SCAN+U single point with Bader charges (40 atoms, 90 k-points, spin-polarised): 44 s on 16 vCPUs (AMD EPYC)."]}}